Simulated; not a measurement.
{"property": "core-level binding energies and their shifts (XPS)", "surface": "Ru(0001), with a full layer of H in fcc hollows", "species": "O2 (oxygen), after a reaction on the surface. It has become HO2 (with H from the slab, bonded to the surface's Ru). Within the slab 3 Ru–H bonds opened.", "structure_from": "r²SCAN+rVV10 in our DFT code relaxed it, after a search with a learned potential. That search was for the whole adsorbate and met this product on the way, so other products may lie lower, and the barrier to it wasn't calculated. In that functional it lies at -1.27 eV from the clean slab and the free adsorbate.", "series": ["Core levels of the products of the adsorption of light diatomic gases on Ru(0001), with a full layer of H in fcc hollows, changing the molecule", "Core levels of the products of the adsorption of oxidants on Ru(0001), with a full layer of H in fcc hollows, changing the oxidant", "Core levels of the products of the adsorption of O2 on Ru(0001), changing how the surface is ended"], "slab": "The slab was cut from the bulk crystal, with 4 atomic layers. The lowest 2 are held at the bulk's places. Here its cell has 64 Ru, 16 H and 2 O in all, on 1.01 nm², which makes 0.99 of the added species per nm².", "definition": "A binding energy is the energy that takes one electron out of that atom's core shell, with the other electrons relaxed and the nuclei held, as in the main line of an X-ray photoelectron spectrum (XPS). It counts from the Fermi level. For a shift from a gas, the clean face's work function is added. A shift is this line less the other, so that a positive one is a higher binding energy. Its initial-state part is the change in the depth of the shell's Kohn–Sham level without a hole, and its final-state part is the rest, which is negative where the hole is better screened. Satellites, multiplets and vibrations are left out.", "method": "Plane-wave PAW DFT in VASP 6.6.1, in r²SCAN, RPBE and PBEsol, all on that one structure, with a cutoff of 450 eV, real-space projectors, Gaussian smearing of 0.15 eV, a shifted 3×3 mesh, and the Coulomb kernel cut off across the vacuum. The PAW files are Ru, H and O. Each energy is the difference of two self-consistent total energies, with and without the hole (ΔSCF). The hole is spherical and has no spin, and the rest of the core is frozen. The runs have no spin. The electron goes to the Fermi level. Our own classical correction, for a charge and its mirror image with the calculated dipole, takes out the repulsion of the hole's periodic images. Charges are Bader's, from critic2, and count the hole's own. They're only a rough guide to a shift, since a hole makes its atom's basin swell, and the border between two atoms of one element moves easily. So a species' gain of Bader electrons overstates what the hole draws from the slab, most of all where its atom is bonded to the surface. A bond here is a distance within about 0.4 Å of the sum of two covalent radii.", "scale": "The calculation gives only differences, so each functional is made to match one measured line of each element, which no shift depends on: O 1s at 539.9 eV in H2O gas (as given by Ozaki et al., 2016); Ru 3d5/2 at 280 eV from the Fermi level in ruthenium (as given by the X-Ray Data Booklet).", "known_errors": "Our lab check was on faces of metals, clean and with atoms or small molecules. r²SCAN missed 19 measured shifts of the substrate's own top atoms by 0.07 eV on average, or 20% of their mean size (RPBE by 0.06 eV and PBEsol by 0.06 eV), and by 0.1 at most, and had the right sign in 15 of the 15 of 0.2 eV or more. It missed 34 binding energies by 0.20 eV on average, or 0.05% (RPBE by 0.26 eV and PBEsol by 0.27 eV), and by 0.7 at most. In a change of those from one species or surface to another it missed by 0.29 eV, or 23% of the changes' mean size. That met our own marks. On the molecules by which we chose the PAW files, r²SCAN's shifts differed on average from those of all-electron PySCF, whose whole core relaxes, by 0.03 eV for O (2%; 8 molecules; 0.05 eV in the final-state part alone) and 0.34 eV for Ru (5%; 3 molecules; 0.07 eV in the final-state part alone). In tests on Al, Cu or Ru, a line moved by 0.02 eV on average and 0.07 at most with the holes twice as far apart, at the same coverage (6 holes, in PBEsol); by 0.01 eV on average and 0.02 at most with a finer k-mesh (6 holes, in PBEsol); by 0.04 eV on average and 0.14 at most with a cutoff of 600 eV and exact projectors (6 holes, in r²SCAN). At the top of a tall species the holes' distance moved one by 0.11 eV. No thicker slab of a metal was tested. No shift of a surface species from a free molecule was checked against measurements, and such a one also has the error of the face's vacuum level. The lines are for this coverage, and include the field of the species in the other cells. In three PBEsol tests outside metals, a quarter of the coverage moved a line by 0.14 to 0.37 eV, or 14 to 27% of the species' change to the vacuum level. A line also depends on its structure: bonds 0.02 Å shorter moved one molecule's Hf 4f by 0.22 eV.", "substrate": {"about": "Its own lines are of a hole in a supercell of 96 atoms of the bulk crystal, at the slab's calculated lattice. The scales' crystals have lattices of their own, so even a pure metal's line can differ a little from the one that sets its scale.", "binding_energy_eV": {"Ru 3d5/2": {"r²SCAN": 279.99, "RPBE": 280.0, "PBEsol": 279.99}}, "clean_face's_work_function_eV": {"r²SCAN": 5.0, "RPBE": 4.84, "PBEsol": 5.03}, "work_function_with_the_species_in_r²SCAN_eV": 4.8}, "lines": [{"line": "O 1s", "atom": "O1", "which_is": "O in HO2, bonded to O, and to 2 Ru of the surface", "atoms_like_it_with_itself": 1, "bond_lengths_ang": {"O": [1.49], "surface Ru": [2.13, 2.14]}, "height_over_the_clean_face's_outermost_heavy_atom_ang": 1.7, "binding_energy_eV": {"r²SCAN": 531.35, "RPBE": 531.32, "PBEsol": 531.52}, "shifts": [{"from": "free H2O's O bonded to 2 H", "eV": {"r²SCAN": -3.55, "RPBE": -3.74, "PBEsol": -3.35}, "initial-state_part_in_r²SCAN_eV": 2.8, "final-state_part_in_r²SCAN_eV": -6.35}], "in_r²SCAN": {"bader_charge_without_and_with_the_hole_e": [-0.47, -0.39], "species'_gain_of_bader_electrons_with_the_hole": 0.9, "correction_for_the_hole's_images_already_included_eV": 0.0}}, {"line": "O 1s", "atom": "O2", "which_is": "O in HO2, bonded to H and O, and to Ru of the surface", "atoms_like_it_with_itself": 1, "bond_lengths_ang": {"H": [0.97], "O": [1.49], "surface Ru": [2.34]}, "height_over_the_clean_face's_outermost_heavy_atom_ang": 2.2, "binding_energy_eV": {"r²SCAN": 532.22, "RPBE": 532.17, "PBEsol": 532.25}, "shifts": [{"from": "free H2O's O bonded to 2 H", "eV": {"r²SCAN": -2.68, "RPBE": -2.89, "PBEsol": -2.62}, "initial-state_part_in_r²SCAN_eV": 3.01, "final-state_part_in_r²SCAN_eV": -5.69}], "in_r²SCAN": {"bader_charge_without_and_with_the_hole_e": [-0.7, -0.59], "species'_gain_of_bader_electrons_with_the_hole": 0.79, "correction_for_the_hole's_images_already_included_eV": -0.01}}, {"line": "Ru 3d5/2", "atom": "Ru3", "which_is": "surface Ru bonded to 2 H and 9 Ru, and to O of the species", "atoms_like_it_with_itself": 3, "bond_lengths_ang": {"H": [1.88, 1.92], "Ru": "2.58 to 2.77", "species O": [2.13]}, "height_over_the_clean_face's_outermost_heavy_atom_ang": 0.0, "binding_energy_eV": {"r²SCAN": 280.0, "RPBE": 280.01, "PBEsol": 279.99}, "shifts": [{"from": "the substrate's own line", "eV": {"r²SCAN": 0.01, "RPBE": 0.01, "PBEsol": 0.0}, "initial-state_part_in_r²SCAN_eV": 0.05, "final-state_part_in_r²SCAN_eV": -0.04}], "in_r²SCAN": {"bader_charge_without_and_with_the_hole_e": [0.29, -0.03], "range_of_the_like_atoms'_initial-state_shifts_from_this_one_eV": [-0.08, 0.01], "correction_for_the_hole's_images_already_included_eV": 0.0}}], "agreement_of_the_functionals": {"shifts_whose_sign_they_agree_on": 2, "shifts_whose_sign_they_disagree_on": 0, "other_shifts_within_0.1_eV_of_zero_in_one_or_more": 1, "their_mean_span": "0.22 eV, or 11% of the shifts' mean size"}, "clean_face's_top_atoms'_binding_energies_in_r²SCAN_eV": ["Ru bonded to 3 H and 9 Ru, 0.0 Å deep: 279.77", "Ru bonded to 12 Ru, 2.1 Å deep: 280.10"], "structure": {"about": "In Å, with z along the outward normal. The atoms with lines are numbered, and the rest of the species and the slab's nearest atoms follow.", "cell_ang": [[10.788, 0.0, 0.0], [-5.394, 9.343, 0.0], [0.0, 0.0, 19.0]], "atoms": ["O1 0.00 0.00 0.00", "O2 -1.25 0.67 0.47", "Ru3 0.79 1.02 -1.70", "H -0.88 1.48 0.84", "H 0.81 2.62 -0.70", "H 2.27 0.27 -0.73", "Ru -0.49 -1.21 -1.69", "H -1.87 2.76 -0.72", "Ru -1.87 1.07 -1.75", "H 0.89 -2.12 -0.72", "H -3.33 0.23 -0.73", "Ru 0.83 -0.49 -3.84", "Ru -0.51 1.85 -3.84", "Ru 2.18 1.85 -3.81", "Ru 2.21 -1.29 -1.74", "Ru -0.51 3.41 -1.73", "Ru 3.54 1.06 -1.73", "Ru 2.18 3.41 -1.72", "H -1.86 -2.03 -0.71", "H 3.52 2.61 -0.70", "Ru -3.22 -1.28 -1.73"]}, "run_times": ["the ground state of a slab in VASP, in PBEsol and then RPBE and then r²SCAN (82 atoms): 1,236 s on 16 vCPUs (AMD EPYC).", "a core hole of a slab in VASP, in PBEsol and then RPBE and then r²SCAN, 3 runs (82 atoms): 1,168 to 1,373 s each on 16 vCPUs (AMD EPYC, Intel Xeon)."]}